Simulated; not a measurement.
{"formula": "FeZn3", "space_group": "P6_3/mmc", "property": "plasma frequency and Fermi velocity", "method": {"name": "r²SCAN", "program": "The DFT code and BoltzTraP2 26.3.1", "known_error": "In our tests on 28 metals, its plasma frequencies missed the measured ones by 13% in the median and were mostly too high, most of all in the magnets Fe and FeSn, at 1.7 and 2.6 times the measured."}, "notes": ["BoltzTraP2 interpolated the bands from 806 irreducible k-points. The sums over the Fermi surface are at 300 K, without spin–orbit coupling. The plasma frequency is Drude's, unscreened. All electrons are taken to have one mean free path λ, which isn't calculated. Correlations that make electrons heavier are left out.", "These are the figures of the magnetic order that is given, and can change much with that order.", "The remaining notes are on the crystal's structure and ground state.", "r²SCAN puts the magnetic metals Cr, Fe and Co too low in energy beside many of their compounds, so one that has been made can seem unstable, most of all where that element is among its competing phases.", "r²SCAN can give a metal moments that are too large, or that the real one lacks, and can choose the wrong order."], "caution": "The crystal's structure or ground state is in some doubt; see the notes after the results.", "structure": {"cell": {"a": 5.284, "c": 8.671}, "sites": [["Fe", "2a", 0, 0, 0], ["Fe", "2c", "1/3", "2/3", 0.25], ["Zn", "6g", 0.5, 0, 0], ["Zn", "6h", 0.8361, 0.6722, 0.25]], "relaxed_in": "r²SCAN", "starting_structure": "a calculated one from the Alexandria database"}, "values": {"plasma_frequency_eV": 3.12, "rms_fermi_velocity_1e5_m_per_s": 3.97, "resistivity_times_mean_free_path_1e-16_ohm_m2": 25.2, "lowest_plasma_frequency_eV": 2.55, "highest_plasma_frequency_eV": 3.36, "resistivity_times_mean_free_path_along_best_axis_1e-16_ohm_m2": 22.6, "resistivity_times_mean_free_path_along_worst_axis_1e-16_ohm_m2": 32.8, "spin_polarisation_of_current_percent": 80}, "ground_state": {"method": "r²SCAN", "program": "dft", "energy_above_hull_meV_per_atom": 24, "magnetic_order": "ferrimagnetic", "kind_of_order_is_decided_in_this_method": false}, "notes_on_the_results": {"notes": ["The plasma frequency is 3.36 eV in the ab plane and 2.55 along c, with a root mean square of 3.12.", "The resistivity times λ is 22.6 × 10⁻¹⁶ Ω m² in the ab plane and 32.8 along c, with a harmonic mean of 25.2.", "The mean plasma frequency is 2.96 eV for the majority spin and 0.98 eV for the minority spin, which add in squares. In these sums the two spins have 0.14 and 0.17 states per eV and atom, with root-mean-square velocities of 5.64 and 1.68 × 10⁵ m/s. With one relaxation time, the current's spin polarisation is 80%, in favour of the majority spin.", "The remaining notes are on the crystal's structure and ground state.", "Another structure of this formula, one built by analogy in space group Pm-3m, lies 22 meV per atom below the crystal.", "The magnetic order is undecided, since the lowest states are too close to rank with confidence.", "A non-collinear magnetic order, of which none was calculated, is likely to be lower."]}, "run_times": {"this_property": ["r²SCAN single point with band energies, 8 runs (16 atoms, 450 k-points, spin-polarised): from 30 s (bands at 54 k-points) to 98 s (bands at 403 k-points) on 16 vCPUs (Intel Xeon), summing to 9.8 min.", "BoltzTraP2, band interpolation and Boltzmann transport, 4 runs (16 atoms, 15 bands): from 7 s (316 irreducible k-points) to 11 s (806 irreducible k-points) on 4 vCPUs (AMD EPYC), summing to 35 s.", "Together these used 2.7 vCPU-hours."]}}